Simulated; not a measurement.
{"formula": "Tl3PuF7", "space_group": "Cm", "property": "electric field gradients and quadrupole couplings", "method": {"name": "r²SCAN+U (U = 1 eV on Pu)", "program": "dft", "known_error": "In our tests on 74 crystals, none a known magnet or with a U, 83 quadrupole couplings lay typically 10% from the measured ones, but small ones can be far off, and in four salts with nearly degenerate d orbitals Fe's Mössbauer splittings were mostly 1.6 to 3 times too large."}, "notes": ["The gradients are for atoms at rest. Vzz is the tensor's principal value of largest size. A site's number counts its element's sites in the structure's order.", "Spin–orbit coupling is left out, which can move the gradients at and beside Tl and Pu. In our tests it moved some heavy elements' by next to nothing, and Bi's in Bi₂Se₃ by over half.", "We haven't compared a gradient at Tl1 and Tl2 with measurement, so the known error doesn't cover it.", "The remaining notes are on the crystal's structure and ground state.", "r²SCAN+U can choose the wrong magnetic order, or give one to a crystal that really has none."], "caution": "The crystal's structure or ground state is in some doubt; see the notes after the results.", "values": {"sites": {"Tl1": {"Vzz_1e21_V_per_m2": -7.81, "asymmetry": 0.46}, "Tl2": {"Vzz_1e21_V_per_m2": -6.28, "asymmetry": 0.2}, "Pu": {"Vzz_1e21_V_per_m2": null}, "F1": {"Vzz_1e21_V_per_m2": 3.08, "asymmetry": 0.15, "Vzz_axis": "towards a neighbouring Pu"}, "F2": {"Vzz_1e21_V_per_m2": 3.34, "asymmetry": 0.22, "Vzz_axis": "at 12° to its shortest bond (to Pu)"}, "F3": {"Vzz_1e21_V_per_m2": 3.8, "asymmetry": 0.58, "Vzz_axis": "towards a neighbouring Pu"}, "F4": {"Vzz_1e21_V_per_m2": 3.91, "asymmetry": 0.47}, "F5": {"Vzz_1e21_V_per_m2": 3.62, "asymmetry": 0.53}}}, "structure": {"cell": {"a": 8.512, "b": 8.435, "c": 7.029, "beta": 118.4}, "sites": [["Tl", "2a", 0, 0, 0], ["Tl", "4b", -0.0078, 0.2461, 0.5252], ["Pu", "2a", 0.5418, 0, 0.0615], ["F", "2a", 0.3975, 0, 0.2552], ["F", "2a", 0.629, 0, 0.8105], ["F", "2a", 0.8478, 0, 0.2337], ["F", "4b", 0.1335, 0.2746, 0.255], ["F", "4b", 0.3563, 0.177, 0.8461]], "relaxed_in": "r²SCAN+U (U = 1 eV on Pu)", "starting_structure": "a calculated one from the Alexandria database"}, "ground_state": {"method": "r²SCAN+U", "program": "dft", "energy_above_hull_meV_per_atom": 9, "magnetic_order": "ferromagnetic", "kind_of_order_is_decided_in_this_method": false}, "notes_on_the_results": {"notes": ["In 10²¹ V/m², Vzz comes out as −19.9 (asymmetry 0.52) at Pu. That isn't given as a value, since the f shell may be partly filled, and this calculation can't be relied on for which of its orbitals are filled.", "By Löwdin's projections, F3's p orbital along the axis of Vzz holds 1.83 electrons, and the two across it 1.88 each on average; F4's p orbital along the axis of Vzz holds 1.82 electrons, and the two across it 1.88 each on average; F5's p orbital along the axis of Vzz holds 1.81 electrons, and the two across it 1.87 each on average. These counts move charge from anions to cations, so they compare only between sites with like neighbours, and to about 0.03 electron. In our tests an imbalance of under 0.2 electron followed the gradient poorly.", "The gradients are those of the magnetic state, whose order, uneven filling of the orbitals or slight distortion can give a site a gradient or an asymmetry that the structure's symmetry forbids. Where it makes a site's atoms differ, the largest is given. Vzz runs from +2.41 to +3.91 at F4, from +3.01 to +3.62 at F5 and from −6.28 to −4.96 at Tl2.", "The remaining notes are on the crystal's structure and ground state.", "The crystal's relaxation moved far from the starting structure.", "The ground state's moments on plutonium are the spins alone, without the orbital moments that spin–orbit coupling brings. The real moments on plutonium, and their order, may be quite different, or they may vanish.", "The magnetic order is undecided, since the lowest states are too close to rank with confidence.", "The gap depends on the order: in r²SCAN+U and on the same k-points, another state, with opposed spins and no net moment, has a gap that is 0.11 eV wider.", "An order of the f orbitals strains the crystal by up to 0.5% and shifts atoms by up to 0.07 Å, which is averaged out in the structure that is given.", "The electrons with a U may settle in several states, and this is the lowest that a search found in this cell."]}, "run_times": {"this_property": ["r²SCAN+U single point with electric field gradients (11 atoms, 180 k-points, spin-polarised): 34 s on 16 vCPUs (AMD EPYC).", "r²SCAN+U single point (11 atoms, 180 k-points, spin-polarised): 85 s on 16 vCPUs (Intel Xeon).", "Together these used 32 vCPU-minutes."]}}